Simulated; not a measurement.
{"formula": "Sr6Bi3P", "space_group": "P2_1/c", "property": "band gap", "method": {"name": "HSE06, without phonons or spin–orbit coupling, but for the values that name the coupling", "program": "dft", "known_error": "In our tests on 56 compounds of Tl, Pb or Bi, HSE06 without spin–orbit coupling missed the measured gap by 0.5 eV on average, and was usually too wide."}, "notes": ["The change that spin–orbit coupling makes to the gap is from HSE06 made self-consistent with it.", "In our tests on 16 gaps under 4 eV, HSE06 with the coupling was 0.2 eV narrower than measured on average, and it can be 1 eV narrower in an ionic crystal.", "The remaining notes are on the crystal's structure and ground state.", "The ground state's two gaps alone don't show whether spin–orbit coupling has inverted the bands."], "caution": "Some of these results are doubtful; see the notes after them.", "values": {"band_gap_eV": 0.85, "gap_type": "direct", "valence_top_at": "Γ", "conduction_bottom_at": "Γ", "least_direct_gap_eV": 0.85, "band_gap_with_spin_orbit_eV": 0.55, "least_direct_gap_with_spin_orbit_eV": 0.55}, "structure": {"cell": {"a": 8.052, "b": 8.641, "c": 13.958, "beta": 124.85}, "sites": [["Sr", "4e", 0.1342, 0.1791, 0.4374], ["Sr", "4e", 0.2561, 0.7014, 0.4299], ["Sr", "4e", 0.3984, 0.0655, 0.2611], ["Bi", "2a", 0, 0, 0], ["Bi", "4e", 0.2228, 0.078, 0.7478], ["P", "2d", 0.5, 0, 0.5]], "relaxed_in": "r²SCAN+rVV10", "starting_structure": "a calculated one from the Alexandria database"}, "ground_state": {"method": "r²SCAN+rVV10", "program": "dft", "energy_above_hull_meV_per_atom": 54, "band_gap_eV": 0.76, "band_gap_with_spin_orbit_eV": 0.52, "magnetic_order": "none"}, "notes_on_the_results": {"notes": ["In so narrow a gap the coupling may have inverted the bands, which this calculation doesn't check."]}, "run_times": {"this_property": ["HSE06 single point with band energies, 3 runs (20 atoms): from 24 s (4 k-points, bands at 5 k-points) to 36 s (12 k-points, bands at 7 k-points) on 32 vCPUs (AMD EPYC), summing to 92 s.", "HSE06+SOC single point (20 atoms, 12 k-points): 93 s on 32 vCPUs (AMD EPYC).", "Together these used 99 vCPU-minutes."]}}